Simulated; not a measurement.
{"formula": "MnGeI4", "space_group": "C2/m", "property": "magnetic ground state among collinear orders", "method": {"name": "r²SCAN+U+rVV10 (U = 1.7 eV on Mn)", "program": "dft", "known_error": "On oxides and halides with a U in our tests, it told rightly whether a magnet has a net moment or is an antiferromagnet in 158 of 184, missed measured ordered moments by 0.3 μB on average, and gave an order to 10 of 11 that really have none. Its competing phases and elements may have used any of our builds. Put on one zero, their energies agreed within 0.13 meV per atom in nine of ten, but about one magnetic run in fifty ended in another state."}, "notes": ["The moments are spins alone, and a site's is that within a sphere whose radius is about 0.4 of its atom's shortest bond.", "A label such as I2 counts that element's sites, in the structure's order.", "The values with spin–orbit coupling rest on a further run, with no atom moved and the spins started along c. All the others leave it out.", "In our tests on five chlorides and bromides, the gap in r²SCAN with a U was up to 1.5 eV too narrow."], "caution": "Some of these results are doubtful; see the notes after them.", "values": {"magnetic_order": "antiferromagnetic", "kind_of_order_is_decided_in_this_method": true, "net_moment_μB_per_formula_unit": 0.0, "site_moments_μB": {"Mn": [4.63, -4.63], "I2": [0.04, -0.04]}, "with_spin_orbit": {"sizes_of_spin_moments_μB": {"Mn": 4.63}}, "without_it_on_the_same_k_points": {"sizes_of_spin_moments_μB": {"Mn": 4.63}}, "list_of_orders": [{"order": "the ground state's order (spins opposed in none of the Mn–Mn pairs at 4.18 Å, all at 7.28 Å and none at 8.03 Å)", "energy_meV_per_magnetic_atom": -1.6}, {"order": "spins opposed in none of the Mn–Mn pairs at 4.18 Å, all at 7.28 Å and all at 8.03 Å", "energy_meV_per_magnetic_atom": -1.4}, {"order": "spins opposed in none of the Mn–Mn pairs at 4.18 Å, none at 7.28 Å and all at 8.03 Å", "energy_meV_per_magnetic_atom": -0.8}, {"order": "parallel spins", "energy_meV_per_magnetic_atom": 0}, {"order": "spins opposed in all of the Mn–Mn pairs at 4.18 Å, none at 7.28 Å and half at 8.03 Å", "energy_meV_per_magnetic_atom": 0.0}]}, "structure": {"cell": {"a": 15.511, "b": 4.181, "c": 7.278, "beta": 117.81}, "sites": [["Mn", "2a", 0, 0, 0], ["Ge", "2d", 0, 0.5, 0.5], ["I", "4i", 0.1251, 0, 0.799], ["I", "4i", 0.3773, 0, 0.7173]], "relaxed_in": "r²SCAN+U+rVV10 (U = 1.7 eV on Mn)", "starting_structure": "a calculated one from the Alexandria database"}, "ground_state": {"method": "r²SCAN+U+rVV10", "program": "dft", "energy_above_hull_meV_per_atom": 1}, "notes_on_the_results": {"notes": ["By their coarse meshes of k-points, the list's energies can be several meV off.", "Spins are parallel out to 4.18 Å, and opposed in all of the Mn–Mn pairs at 7.28 Å and in none at 8.03 Å. The spins form alternating (001) layers, 6.4 Å apart.", "This is the lowest state found from ten collinear starts. The list's distances and energies, per Mn, are from rougher runs with fewer k-points, on the structure relaxed from parallel spins. With the full k-points, and relaxed only where that promised a gain, this state lies 1.4 meV per Mn below parallel spins. Relaxing this order promised next to no gain, so its structure is the one to which the parallel start relaxed. The list leaves out further states, from +0.6 up."]}}